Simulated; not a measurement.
{"series": "Loss of OSiH3 from MCl2(OSiH3) as a radical, in the gas", "what_changes": "the central atom, M", "about": "These values are gathered from the members' own records, and the series may have further members that aren't given here. A pair of members is compared in the methods that have both. The methods disagree on it if two put it in opposite orders, each by more than any stated margin, and it's otherwise too close to tell if one is within that margin. Signs are counted likewise. A percentage is null where the mean size is within the margin. Agreement between methods doesn't show that they're right.", "quantities": [{"quantity": "the reaction's enthalpy at 298 K, in kJ/mol", "methods_and_checks": ["Single points, in Gaussian bases, on PBE0-D3(BJ) structures, with shared vibrational and spin–orbit terms. CCSD(T) is in a triple-zeta basis, with MP2's correction to quadruple zeta. A member may never have been made. The check that follows covers only the members that are marked as within it. On 36 measured main-group bond enthalpies (nearly all to H, halogens or alkyls, and none of them to Ga or In), ωB97M-V is off by a mean of 10 kJ/mol (3.1%), and passes the marks that were set beforehand."], "members": [{"member": "BCl2(OSiH3)", "ωB97M-V": 626.6, "PBE0-D3(BJ)": 600.6, "r²SCAN-D4": 586.5, "ωB97M(2)": 627.0, "CCSD(T)": 624.5}, {"member": "AlCl2(OSiH3)", "ωB97M-V": 552.8, "PBE0-D3(BJ)": 523.2, "r²SCAN-D4": 523.1, "ωB97M(2)": 552.6, "CCSD(T)": 561.1}, {"member": "GaCl2(OSiH3)", "ωB97M-V": 421.8, "PBE0-D3(BJ)": 407.5, "r²SCAN-D4": 403.8, "ωB97M(2)": 436.1, "CCSD(T)": 442.5}, {"member": "InCl2(OSiH3)", "ωB97M-V": 355.8, "PBE0-D3(BJ)": 336.6, "r²SCAN-D4": 332.9, "ωB97M(2)": 365.4, "CCSD(T)": 365.3}], "agreement": {"margin": 4.0, "all methods": {"on_each_member's_sign": {"agree": 4, "disagree": 0}, "on_each_pair's_order": {"agree": 6, "disagree": 0}}, "PBE0-D3(BJ) against ωB97M-V": {"on_each_member's_sign": {"agree": 4, "disagree": 0}, "on_each_pair's_order": {"agree": 6, "disagree": 0}, "mean_difference": -22.3, "mean_absolute_difference_as_percent_of_the_mean_size": 4.6, "mean_absolute_difference_in_changes_between_members_as_percent_of_their_mean_size": 5.6}, "r²SCAN-D4 against ωB97M-V": {"on_each_member's_sign": {"agree": 4, "disagree": 0}, "on_each_pair's_order": {"agree": 6, "disagree": 0}, "mean_difference": -27.7, "mean_absolute_difference_as_percent_of_the_mean_size": 5.7, "mean_absolute_difference_in_changes_between_members_as_percent_of_their_mean_size": 7.7}, "ωB97M(2) against ωB97M-V": {"on_each_member's_sign": {"agree": 4, "disagree": 0}, "on_each_pair's_order": {"agree": 6, "disagree": 0}, "mean_difference": 6.03, "mean_absolute_difference_as_percent_of_the_mean_size": 1.3, "mean_absolute_difference_in_changes_between_members_as_percent_of_their_mean_size": 5.6}, "CCSD(T) against ωB97M-V": {"on_each_member's_sign": {"agree": 4, "disagree": 0}, "on_each_pair's_order": {"agree": 6, "disagree": 0}, "mean_difference": 9.1, "mean_absolute_difference_as_percent_of_the_mean_size": 2.1, "mean_absolute_difference_in_changes_between_members_as_percent_of_their_mean_size": 7.4}}}, {"quantity": "the length of the bond that breaks, in Å", "methods_and_checks": ["Relaxed in PBE0-D3(BJ), in the DFT code. On 33 measured gas-phase bond lengths, PBE0-D3(BJ) is off by a mean of 0.009 Å (0.5%), and passes the marks that were set beforehand."], "members": [{"member": "BCl2(OSiH3)", "PBE0-D3(BJ)": 1.332}, {"member": "AlCl2(OSiH3)", "PBE0-D3(BJ)": 1.659}, {"member": "GaCl2(OSiH3)", "PBE0-D3(BJ)": 1.747}, {"member": "InCl2(OSiH3)", "PBE0-D3(BJ)": 1.952}]}]}